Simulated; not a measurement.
{"formula": "MgTiCu4", "space_group": "P4/mmm", "property": "magnetic moments under pressure", "method": {"name": "r²SCAN, from cells of slightly less and more volume with the shape and atoms relaxed, at 0 K", "program": "dft", "known_error": "In our tests of r²SCAN on three strongly magnetic metals, the net moment's fall with pressure was within 12% of the measured one in two of them, but three times too small in YFe₂, and in 29 crystals whose d ln m/d ln V was 1 or more, another meta-GGA found no magnetic order in half, and typically differed by a factor of two in the rest."}, "notes": ["The remaining notes are on the crystal's structure and ground state.", "r²SCAN can give a metal moments that are too large, or that the real one lacks, and can choose the wrong order."], "caution": "The crystal's structure or ground state is in some doubt; see the notes after the results.", "structure": {"cell": {"a": 3.091, "c": 8.484}, "sites": [["Mg", "1a", 0, 0, 0], ["Ti", "1d", 0.5, 0.5, 0.5], ["Cu", "2g", 0, 0, 0.3314], ["Cu", "2h", 0.5, 0.5, 0.1846]], "relaxed_in": "r²SCAN", "starting_structure": "a calculated one from the Alexandria database"}, "values": {"log_moment_slope_with_log_volume": 1.5, "hydrostatic_bulk_modulus_GPa": 114}, "ground_state": {"method": "r²SCAN", "program": "dft", "energy_above_hull_meV_per_atom": 72, "magnetic_order": "antiferromagnetic", "kind_of_order_is_decided_in_this_method": false}, "notes_on_the_results": {"notes": ["With 2% less and more volume (steps of 0.02 in ln V), and the shape and atoms relaxed, in the same magnetic order, the pressure changes by +2.39 and −2.17 GPa, which is a bulk modulus of 114 GPa. Each 1% of volume changes a by 0.30% and c by 0.40%.", "The integral of the spin density's size, which is 0.11 μB per atom, changes by −2.89% when squeezed and by +3.10% when stretched, so d ln m/d ln V is 1.50.", "The remaining notes are on the crystal's structure and ground state.", "The magnetic order is undecided, since the lowest states are too close to rank with confidence."]}, "run_times": {"this_property": ["r²SCAN relaxation in a fixed cell, 7 runs (12 atoms, 484 k-points, spin-polarised): from 22 s (2 steps) to 37 s (3 steps) on 16 vCPUs (Intel Xeon), summing to 3.5 min."]}}